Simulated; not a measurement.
{"defect": "a dangling bond on Ge, backed by two Si and one Ge", "passivant": "F", "place": "0.6 Å into the Si₀.₅Ge₀.₅ from interface 2, relaxed Si₀.₅Ge₀.₅(001) under SiO₂", "stack": "SiO₂ on relaxed Si₀.₅Ge₀.₅(001)", "series": ["one dangling bond's passivants (at H112, a dangling bond on Ge, backed by two Si and one Ge) in a stack of SiO₂ on relaxed Si₀.₅Ge₀.₅(001), by the passivant", "F on the dangling bonds in a stack of SiO₂ on relaxed Si₀.₅Ge₀.₅(001)", "F, at the dangling bond that H112 leaves in a stack of SiO₂ on relaxed Si₀.₇₅Ge₀.₂₅(001), and in stacks of the same bonding, by the channel's share of Ge"], "model": "The clean cell has 212 atoms and is 11.1 × 11.1 Å in the plane. It repeats 18 Å of Si₀.₅Ge₀.₅ and 12 Å of amorphous SiO₂, with no vacuum. In the plane the Si₀.₅Ge₀.₅ has r²SCAN's lattice constant (a = 5.550 Å). The alloy is ordered, but its atoms that bond to the film's anions are all Si, and those that bear H are Ge. Its band edges are those of a 16-atom cell, which in r²SCAN lay within 0.06 eV (about 10% of the gap) of the mean of six random 64-atom ones. The film is one small, fully bonded network of about 2.2 g/cm³, which stands in for the glass. The channel's atoms with one, two and three bonds to O number 5, 2 and 1 at interface 1, and 4, 3 and 2 at interface 2. The cell is one of 48 networks that were annealed by switching bonds under a model of springs, with four H atoms on chosen sorts of site. The learned potential PET-MAD relaxed the lowest, and r²SCAN chose among eight for a low energy, a clean gap, a small field in the channel and a usual density. The cell was aged until 47 anneals and pushes with PET-MAD proposed nothing that r²SCAN put 0.01 eV lower. r²SCAN then relaxed its atoms and its period. A real interface has many local structures, and this is only one.", "method": "Plane-wave PAW DFT in our DFT code, with waves that fade out about a cutoff of 510 eV and end at 561, the one k-point (¼, ¼, ¼) and 0.01 eV of Gaussian smearing. The meta-GGA r²SCAN and the screened hybrid HSE06 each relaxed all the atoms, at a fixed lattice. The learned potential PET-MAD, which knows no charge, relaxed 10 starts of the bare defect and 40 with the passivant, and proposed their forms. Rough neutral single points, and then the relaxed states' orbitals, suggested which charges could be stable with the Fermi level between about -1.6 and 2.5 eV on HSE06's scale below. No charge past ±4 was tried, nor past ±2 in a cell that differs from the clean one only by an O atom or an added H. r²SCAN relaxed the likeliest forms, and any that were built by rule, with the charge +1, 0 or −1 when bare and 0 with the passivant. In each charge that the passivated one held, it also relaxed any new form among the lowest two that another learned potential found from those forms and 32 or more distortions. For the passivated defect that search had two rounds, whose starts and forms are counted together, repeats included. The second had more and other distortions, and handed up to twice as many forms to r²SCAN. HSE06 relaxed the lowest of them, and further starts. Each charge's lowest state was then solved again with a free spin and a search for lower electronic states. A charge counts only if it stays at the defect, and its periodic images are removed by this study's own solution of Komsa and Pasquarello's model for layered dielectrics. The single points are only of the charges that HSE06 holds. So small a cell can't show a shallow level. A layer's band edges are calculated apart, in the same functional on a k-mesh, and lined up by the potential at its inner atoms. They are the bulk material's, and lack a thin layer's confinement, though a monolayer's are those of the lone sheet. A crystal's have r²SCAN's shift from spin–orbit coupling, which nothing else has, and a glass's lie in the tails of its bands. No energy has vibrations or temperature.", "known_errors": "Against 10 measured activation energies of H₂'s reaction with dangling bonds and of the H's loss, with zero-point terms, HSE06 was 0.35 eV off on average (16% of their size). That missed our marks, but beat predicting no change between like cases. The others' mean misses were: HISS 0.36 eV (17%), r²SCAN 0.39 eV (18%). At the Si and Ge of a channel, its barriers counted from H₂ in the gas were on average 0.33 eV too low (21%), and its energies to free an H atom 0.48 eV too high (18%). Some of the measured barriers count from H₂ dissolved in the oxide, which could move that first error by 0.1 eV (6%) either way. Those are all in Si, SiGe, SiC or SiO₂, and no other material's, passivant's or step's energy was checked. r²SCAN's anharmonic X–H stretches were on average 2.6% from 12 measured ones, some of them on free surfaces. That failed our check, as it did no better between like cases than predicting no change. Against 10 measured levels of dangling bonds at Si and SiC under SiO₂, HSE06 was 0.58 eV off on average (28% of the gap). That failed our check, as it did no better between like cases than predicting no change. On Si its +1/0 levels were on average 0.31 eV too low (28%), and its 0/−1 levels 0.13 eV too high (12%). On SiC those of a C adatom over a second-layer C, which may not be the measured centre, were 2.01 eV too high (62%). Against 46 measured levels of main-group defects in bulk crystals, placed in the middle of such stacks' channels, HSE06 gave a value for 43, and was 0.13 eV off on average (7% of the gap). That missed our marks, but beat predicting no change between like cases. Against 24 measured levels of transition metals placed likewise, HSE06 was 0.18 eV off on average (13% of the gap). That passed our check. Against 9 measured levels in insulators, which are less surely assigned, HSE06 gave a value for 7, and was 0.54 eV off on average (8% of the insulator's calculated gap), mostly too low. That missed our marks, but beat predicting no change between like cases. Against 36 measured valence offsets at insulators, HSE06 was 0.73 eV off on average (36% of their size), mostly too low. That missed our marks, but beat predicting no change between like cases. HSE06's isotropic hyperfine couplings were a median of 22% from 9 measured ones. That missed our marks, but beat predicting no change between like cases. This stack's HSE06 barrier for electrons from Si₀.₅Ge₀.₅ into amorphous SiO₂, as a mean over its interfaces, is 0.82 eV (27%) under one laboratory's measurement. A 4×4 k-mesh moved r²SCAN's formation energies of seven defects by up to 0.03 eV (about 1%) in a stack on Si that is 12 Å wide, and a Si vacancy's by 0.18 eV (about 5%) in one of 11 Å. The search for forms had one round unless the method says two, and it can miss a lower one, above all in a glass. After one round, a harder search put some charge over 0.1 eV lower in r²SCAN in 18 of 70 random defects, by 0.55 eV on average (19% of those formation energies) and up to 1.3. After two, a third round did so in 8 of 50 others, by 0.47 eV on average (23% of those formation energies) and up to 1.0. A state with fewer than two unpaired electrons had our DFT code's light search for lower electronic states, and its standard one lowered none of 180 such states. In 139 defects, VASP's r²SCAN levels on the same structures differed by 0.02 eV on average (0.8% of the first layer's HSE06 gap). In 73 cases drawn at random, a wider search from another seed found a passivated form over 0.1 eV lower in r²SCAN for 21, by up to 3.44 eV (74% of its binding energy). In 69 cases, VASP's r²SCAN binding energy on the same structures differed by 0.03 eV on average (0.5%).", "notes": ["The stack was built round an H atom at this site, so a larger passivant may have less room than one that was there as the insulator grew.", "In each charge the search preferred forms in which the passivant stays as a cap on that atom. One with other bonds can be lower.", "The lone interstitial: In HSE06's charge +1 it brings the new bonds Si53–F213 and Si62–F213. In HSE06's charge −1 it brings the new bond Si53–F213.", "Bare: At a level outside the gap of Si₀.₅Ge₀.₅, one of the two charges would in time give its carrier to those bands. It stays at the defect here, since this thin cell's gap is wider or its own atoms hold it.", "With the passivant: No other charge was run, as no form had an orbital at the defect that could take one in that range. This cell can't show a shallow level.", "With the passivant: The defect may have further levels in its own layer's wider gap, since a charge whose orbital lies in the bands of Si₀.₅Ge₀.₅ can't be kept on it here."], "conventions": "Edges, levels and orbitals count from each functional's own valence edge of Si₀.₅Ge₀.₅, where that layer comes nearest to the bare defect, though a lone interstitial inside that layer counts from the edge at its own place. A built-in field makes that edge vary with depth, which moves any energy that changes the charge. A binding energy is what it takes to remove the passivant, and a reaction energy is negative where passivation gives energy off. An energy at an edge or at mid-gap has the Fermi level there in Si₀.₅Ge₀.₅, and each defect in its lowest held charge. Atoms keep their numbers in the clean stack, added ones follow those, and z runs across the layers. Each near atom is at its periodic image nearest the defect, so a bond may cross the cell's edge. An IAO charge is an atom's charge in our DFT code's intrinsic atomic orbitals.", "band_edges_eV": {"HSE06": {"Si₀.₅Ge₀.₅": {"valence": 0.0, "conduction": 0.93}, "amorphous SiO₂": {"valence": -4.26, "conduction": 3.21}}, "HISS": {"Si₀.₅Ge₀.₅": {"valence": 0.0, "conduction": 1.18}, "amorphous SiO₂": {"valence": -4.79, "conduction": 3.75}}, "TASK": {"Si₀.₅Ge₀.₅": {"valence": 0.0, "conduction": 0.9}, "amorphous SiO₂": {"valence": -4.02, "conduction": 4.48}}, "r²SCAN": {"Si₀.₅Ge₀.₅": {"valence": 0.0, "conduction": 0.6}, "amorphous SiO₂": {"valence": -3.64, "conduction": 2.73}}, "G₀W₀ from HSE06, in the bulk crystal, on HSE06's scale, with no like correction to the defect's levels": {"known_error": "G₀W₀'s edges aren't shown to be better than the hybrids'. It has no vertex terms or vibrations, its gap of Si is 1.41 eV, or 26% over the 1.12 measured at room temperature, and a start from r²SCAN made seven crystals' gaps 6 to 15% narrower.", "Si₀.₅Ge₀.₅": {"valence": -0.55, "conduction": 0.62}}}, "binding_energy_eV": {"against a free F atom": {"with both in charge 0": {"HSE06": 4.59, "HISS": 4.67, "r²SCAN": 4.74}, "at the valence edge": {"HSE06": 4.59, "HISS": 4.67, "r²SCAN": 4.74}, "at mid-gap": {"HSE06": 4.59, "HISS": 4.67, "r²SCAN": 4.7}, "at the conduction edge": {"HSE06": 4.15, "HISS": 4.28, "r²SCAN": 4.41}}, "against interstitial F, as found at one place 8.8 Å into the Si₀.₅Ge₀.₅": {"at the valence edge, where HSE06 gives that the charge +1": {"HSE06": 1.49, "r²SCAN": 1.61}, "at mid-gap, where HSE06 gives that the charge +1": {"HSE06": 1.95, "r²SCAN": 1.8}, "at the conduction edge, where HSE06 gives that the charge −1": {"HSE06": 1.08, "r²SCAN": 1.2}}}, "reaction_energy_at_mid-gap_eV": {"exchanging atoms with F₂ molecules": {"HSE06": -3.82, "HISS": -4.02, "r²SCAN": -3.85}, "from HF, giving off 1/2 H₂": {"HSE06": -0.91, "HISS": -0.98, "r²SCAN": -1.03}}, "effect on the gap of Si₀.₅Ge₀.₅": {"bare, it has a deep level in the gap; with the passivant, it is neutral across the gap": ["HSE06", "HISS", "r²SCAN"]}, "lowest_held_charges_as_the_Fermi_level_rises_through_that_gap": {"bare": {"HSE06": ["0", "−1"], "HISS": ["0", "−1"], "TASK": ["0", "−1"], "r²SCAN": ["0", "−1"]}, "passivated": {"HSE06": ["0"], "HISS": ["0"], "r²SCAN": ["0"]}}, "charge_transition_levels_eV": {"bare": {"+1/0": {"HSE06": -0.34, "HISS": -0.26, "TASK": -0.66, "r²SCAN": -0.52}, "0/−1": {"HSE06": 0.48, "HISS": 0.79, "TASK": 0.35, "r²SCAN": 0.26}}, "passivated": "No deep level was found."}, "agreement_of_the_functionals": {"spread_of_the_binding_energy_at_mid-gap": "0.11 eV, or 2% of HSE06's binding energy", "all_give_the_reaction_with_the_elements_one_sign": true, "all_give_one_effect_on_the_gap": true}, "bare_at_mid-gap_in_HSE06": [{"charge": "0", "net_spin_moment_mu_B": 1, "atoms": [{"atom": "Ge5", "bonds_angstrom": {"Si14": 2.411, "Si4": 2.449, "Ge13": 2.461}, "bond_angles_degrees": [103.0, 110.4, 112.3], "iao_charge": -0.09, "iao_charge_in_the_clean_stack": -0.05}], "largest_move_of_a_host_atom_angstrom": {"within 5 Å": 0.05, "beyond": 0.04}, "hirshfeld_spins": {"Ge5": 0.59}, "hyperfine_couplings_MHz": [{"atom": "Ge5", "isotope": "Ge-73", "isotropic": -162.2, "principal_values": [-220.2, -134.1, -132.4]}, {"atom": "Si4", "isotope": "Si-29", "isotropic": -51.4, "principal_values": [-61.9, -46.6, -45.7]}, {"atom": "Si23", "isotope": "Si-29", "isotropic": -25.8, "principal_values": [-34.3, -22.1, -20.9]}, {"atom": "Ge18", "isotope": "Ge-73", "isotropic": -13.4, "principal_values": [-17.0, -11.9, -11.3]}], "localised_orbitals": [{"eV": -0.59, "spin": "up", "filling": 1.0, "share_on_the_near_atoms": 0.45, "largest_shares": {"Ge5": 0.23, "Ge18": 0.04, "Ge13": 0.04}}, {"eV": 0.94, "spin": "down", "filling": 0.0, "share_on_the_near_atoms": 0.77, "largest_shares": {"Ge5": 0.43}}], "included_correction_for_periodic_images_eV": 0.0}], "passivated_in_HSE06": [{"charge": "0", "net_spin_moment_mu_B": 0, "atoms": [{"atom": "F213", "bonds_angstrom": {"Ge5": 1.751}, "iao_charge": -0.53}, {"atom": "Ge5", "bonds_angstrom": {"F213": 1.751, "Si14": 2.424, "Si4": 2.438, "Ge13": 2.486}, "bond_angles_degrees": [100.2, 102.8, 108.6, 113.3, 113.5, 118.9], "iao_charge": 0.46, "iao_charge_in_the_clean_stack": -0.05}], "new_bonds_angstrom": {"Ge5–F213": 1.75}, "largest_move_of_a_host_atom_angstrom": {"within 5 Å": 0.06, "beyond": 0.03}, "included_correction_for_periodic_images_eV": 0.0, "near_atoms_angstrom": {"F213": [0.4, 0.19, -0.76], "Ge5": [-0.4, -0.19, 0.76], "Si4": [-2.06, -1.79, -0.02], "Si14": [1.24, -1.14, 2.27], "O157": [1.48, 2.53, 0.0], "Ge13": [-1.37, 1.66, 2.1], "O191": [-2.1, -1.9, -1.65], "O161": [-0.39, 2.82, -1.92], "O207": [2.26, -2.73, -0.35], "O111": [-1.67, -3.23, 0.62], "Si8": [2.92, -2.13, 1.02], "Si126": [0.89, 3.47, -1.2], "O110": [-3.51, -1.46, 0.65], "O144": [3.93, -0.94, 0.54], "Si6": [2.49, 3.17, 1.13], "Si138": [-1.94, 3.25, -2.08], "Si23": [-0.04, -2.66, 3.51], "Ge18": [-2.87, 0.3, 3.47], "O175": [3.72, 1.58, -2.15]}}], "higher_forms_with_the_passivant": {"charge 0": {"r²SCAN": [{"eV_higher": 0.6, "net_spin_moment_mu_B": 0, "new_bonds_angstrom": {"Si4–Si15": 2.45, "Ge5–F213": 1.76, "Si7–O111": 1.63}, "broken_bonds_angstrom": {"Si4–O111": 3.04, "Si7–Si15": 2.98}}]}}, "run_times": ["r²SCAN relaxation in our DFT code, 34 runs (211 to 213 atoms): 49 to 928 s each on 16 vCPUs (AMD EPYC, AMD EPYC 9755, AMD EPYC 9R45, Intel Xeon, Intel Xeon 6975P-C).", "search of the defect's forms with the learned potential PET-MAD, 5 runs (211 to 213 atoms): 135 to 301 s each on 16 vCPUs (AMD EPYC).", "r²SCAN single point with a search for lower states in our DFT code, 7 runs (211 to 213 atoms): 142 to 383 s each on 16 vCPUs (AMD EPYC, Intel Xeon).", "r²SCAN rough single points on the proposed forms in our DFT code, 8 runs (211 to 213 atoms): 43 to 260 s each on 16 vCPUs (AMD EPYC, Intel Xeon, Intel Xeon 6975P-C, Intel Xeon Platinum 8259CL).", "HSE06 relaxation in our DFT code, 9 runs (211 to 213 atoms): 252 to 2,204 s each on 16 vCPUs (AMD EPYC, Intel Xeon).", "HSE06 single point with a search for lower states in our DFT code, 6 runs (211 to 213 atoms): 34 to 37 s each on one H100.", "HISS single point with a search for lower states in our DFT code, 4 runs (211 to 212 atoms): 48 to 49 s each on one H100.", "HISS single point with a search for lower states in our DFT code (212 atoms): 56 s on one H200.", "TASK single point with a search for lower states in our DFT code, 3 runs (211 atoms): 12 to 18 s each on one H100.", "TASK single point with a search for lower states in our DFT code (212 atoms): 108 s on 16 vCPUs (AMD EPYC).", "r²SCAN relaxation in our DFT code, 2 runs (212 atoms): 11 s each on one H100.", "relaxations with a learned potential, and not DFT, 8 runs (212 to 213 atoms): 2 to 11 s each on one shared H100.", "r²SCAN single point with a search for lower states in our DFT code, 2 runs (212 to 213 atoms): 12 to 13 s each on one H100.", "HSE06 relaxation in our DFT code (212 atoms): 15 s on one H100.", "HSE06 single point with a search for lower states in our DFT code, 2 runs (213 atoms): 940 to 1,132 s each on 32 vCPUs (AMD EPYC 9755)."]}